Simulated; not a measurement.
{"formula": "LaP2", "space_group": "Cc", "property": "Seebeck coefficient against doping and temperature", "of": {"carriers": "holes"}, "method": {"name": "Boltzmann equation at a constant relaxation time, on r²SCAN's bands with spin–orbit coupling", "program": "The DFT code and BoltzTraP2 26.3.1", "known_error": "In our tests on 18 doped crystals with gaps under 1 eV in r²SCAN, it missed 76 measured coefficients by 24 μV/K in the median, and nine in ten by under 100."}, "notes": ["BoltzTraP2 interpolated the bands from 74 k-points that symmetry leaves distinct, and misses further points near the edges by about 4 meV.", "Each mass is that of one parabolic band with as many holes and the same conductivity or Seebeck coefficient. Those are of the holes alone, and count the undoped crystal's own among them.", "The values without an axis are for grains of all orientations side by side. In so low a symmetry the axes are the conductivity's principal ones, which are found anew at each doping and temperature.", "While one sign of carrier conducts, the coefficient depends on how the relaxation time changes with energy, and not on its length. The second set of values has scattering in proportion to the density of states, which in doped crystals missed measurements by more, nearly always falling short, and sometimes had the wrong sign.", "The highest power factor is sought among the dopings of 10¹⁷ to 10²¹ per cm³ that give the coefficient the carriers' own sign, and leave the Fermi level within 0.5 eV of the gap.", "Doping only moves the Fermi level in the static crystal's bands, which is crude at 10²¹ per cm³. Phonon drag and polarons are left out, and whether the crystal can be so doped or so heated isn't calculated."], "caution": "Some of these results are doubtful; see the notes after them.", "values": {"net_doping_per_cm3": [1e+18, 1e+19, 1e+20, 1e+21], "seebeck_coefficient_microvolt_per_K": {"300 K": [459, 265, 104, 32], "600 K": [577, 397, 212, 78], "900 K": [-266, 344, 289, 128]}, "seebeck_coefficient_with_scattering_by_density_of_states_microvolt_per_K": {"300 K": [397, 204, 37, -102], "600 K": [495, 320, 130, -38], "900 K": [-308, 224, 201, 19]}, "seebeck_coefficient_by_axis_microvolt_per_K": {"best conducting": {"300 K": [462, 268, 107, 23], "600 K": [578, 396, 211, 72], "900 K": [-259, 356, 285, 120]}, "second": {"300 K": [450, 256, 97, 36], "600 K": [576, 392, 219, 85], "900 K": [-306, 306, 297, 137]}, "third": {"300 K": [464, 270, 108, 42], "600 K": [577, 403, 209, 81], "900 K": [-214, 369, 288, 129]}}, "conductivity_over_relaxation_time_1e18_per_ohm_m_s": {"300 K": [0.031, 0.3, 2.3, 6.5], "600 K": [0.013, 0.13, 1.1, 4.8], "900 K": [0.053, 0.074, 0.59, 3.6]}, "conductivity_over_relaxation_time_by_axis_1e18_per_ohm_m_s": {"best conducting": {"300 K": [0.04, 0.39, 3.1, 8.4], "600 K": [0.018, 0.17, 1.4, 6.1], "900 K": [0.064, 0.094, 0.76, 4.6]}, "second": {"300 K": [0.028, 0.27, 1.9, 5.7], "600 K": [0.011, 0.11, 0.93, 4.2], "900 K": [0.058, 0.067, 0.52, 3.3]}, "third": {"300 K": [0.025, 0.25, 1.9, 5.3], "600 K": [0.011, 0.11, 0.92, 3.9], "900 K": [0.037, 0.06, 0.49, 3.0]}}, "undoped_seebeck_coefficient_microvolt_per_K": {"600 K": -371, "900 K": -360}, "undoped_seebeck_coefficient_with_scattering_by_density_of_states_microvolt_per_K": {"600 K": -439, "900 K": -362}, "undoped_seebeck_coefficient_by_axis_microvolt_per_K": {"best conducting": {"600 K": -376, "900 K": -368}, "second": {"600 K": -428, "900 K": -373}, "third": {"600 K": -274, "900 K": -327}}, "undoped_conductivity_over_relaxation_time_1e18_per_ohm_m_s": {"600 K": 0.0031, "900 K": 0.063}, "undoped_conductivity_over_relaxation_time_by_axis_1e18_per_ohm_m_s": {"best conducting": {"600 K": 0.0038, "900 K": 0.077}, "second": {"600 K": 0.0033, "900 K": 0.069}, "third": {"600 K": 0.0021, "900 K": 0.043}}, "undoped_carriers_of_each_sign_per_cm3": {"600 K": 5.8e+16, "900 K": 1.6e+18}, "fermi_level_below_the_valence_band_top_eV": {"300 K": [-0.08, -0.01, 0.08, 0.18], "600 K": [-0.24, -0.12, 0.0, 0.15], "900 K": [-0.39, -0.27, -0.1, 0.1]}, "conductivity_mass_in_electron_masses": {"300 K": [0.9, 0.93, 1.2, 4.4], "600 K": [2.1, 2.2, 2.6, 5.9], "900 K": [4.4, 4.4, 4.8, 7.8]}, "seebeck_mass_in_electron_masses": {"300 K": [0.76, 0.77, 0.82, 1.1], "600 K": [1.1, 1.1, 1.2, 1.4], "900 K": [1.4, 1.4, 1.5, 1.6]}, "highest_power_factor_over_relaxation_time_1e10_W_per_m_K2_s": {"300 K": 2.8, "600 K": 5.2, "900 K": 6.7}, "doping_at_that_power_factor_per_cm3": {"300 K": 4e+19, "600 K": 2e+20, "900 K": 4e+20}, "seebeck_coefficient_at_that_power_factor_microvolt_per_K": {"300 K": 157, "600 K": 175, "900 K": 181}, "gap_of_these_bands_eV": 0.73}, "structure": {"cell": {"a": 12.598, "b": 14.035, "c": 8.88, "beta": 134.65}, "sites": [["La", "4a", 0, 0.0376, 0], ["La", "4a", 0.1034, 0.4572, 0.9107], ["La", "4a", 0.1765, 0.2279, 0.7529], ["La", "4a", 0.3802, 0.1919, 0.5569], ["P", "4a", 0.0638, 0.1332, 0.3556], ["P", "4a", 0.2045, 0.3794, 0.3185], ["P", "4a", 0.2941, 0.129, 0.146], ["P", "4a", 0.3135, 0.0347, 0.9538], ["P", "4a", 0.3213, 0.3722, 0.6551], ["P", "4a", 0.3954, 0.3691, 0.1049], ["P", "4a", 0.4619, 0.2444, 0.3068], ["P", "4a", 0.4651, 0.1152, 0.9607]], "relaxed_in": "r²SCAN", "starting_structure": "a measured one from the Crystallography Open Database"}, "ground_state": {"method": "r²SCAN", "program": "dft", "energy_above_hull_meV_per_atom": 0, "magnetic_order": "none"}, "notes_on_the_results": {"notes": ["The undoped crystal's own electrons and holes change the coefficient by 10 μV/K or more up to 10¹⁸ per cm³ at 600 K and up to 10¹⁹ at 900 K, and the second set's often at heavier doping and lower temperature too. Those values, of which some even have their sign reversed, hang on the gap, and on giving electrons and holes the same relaxation time. r²SCAN usually makes a gap too narrow. HSE06 gives these bands a gap of 1.02 eV.", "The bands have a gap of 0.73 eV, against a gap of 0.73 eV without spin–orbit coupling. r²SCAN puts empty f bands too low and filled ones too high, so these results would be unreliable if the narrow f bands of La lay near a band edge, which this calculation doesn't tell.", "Within 0.3 eV of their top, the valence bands have maxima at Γ (one valley), at a point near k = (1, 0.43, −0.5) (2 valleys, with one spin, 0.25 eV lower), at a point near k = (0, 0.53, 0) (2 valleys, with one spin, 0.26 eV lower), at a point near k = (0.4, 1, −0.27) (2 valleys, 0.26 eV lower) and further off at other points. Here k is in the reciprocal axes of the conventional cell. Valleys with a barrier of under 15 meV between them count as one. Where the coupling parts the spins, a valley that is named for a point may lie beside it.", "The undoped values hang on the gap, and the coefficient above all on the assumption that electrons and holes have the same relaxation time. At 600 K they hold only for a perfect crystal, since a real one's defects can outnumber so few carriers. At 300 K the gap is too wide for the sums to give them.", "The remaining notes are on the crystal's structure and ground state.", "At its size, the gap in r²SCAN is typically 20 to 40% too narrow, by our tests, and can be under half the real one."]}, "run_times": {"this_property": ["r²SCAN+SOC single point with band energies, 3 runs (24 atoms, 36 k-points): from 3.1 min (bands at 17 k-points) to 18 min (bands at 69 k-points) on 16 vCPUs (AMD EPYC), summing to 31 min.", "BoltzTraP2, band interpolation and Boltzmann transport (24 atoms, 34 bands, 74 irreducible k-points): 8 s on 4 vCPUs (AMD EPYC).", "BoltzTraP2, band interpolation and search for valleys (24 atoms, 34 bands, 74 irreducible k-points): 3 s on 4 vCPUs (AMD EPYC).", "Together these used 8.2 vCPU-hours."]}}